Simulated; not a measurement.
{"formula": "Cs2CaCl4", "space_group": "I4/mmm", "property": "effective masses", "method": {"name": "r²SCAN+rVV10 without spin–orbit coupling or phonons, as the bare bands' conductivity masses, averaged over each edge's carriers at 300 K", "program": "The DFT code and BoltzTraP2 26.3.1", "known_error": "We have no test on bands as narrow as its holes', whose masses depend strongly on the functional, and whose real carriers often hop as small polarons, while in our tests the electrons' masses of 12 semiconductors were 8% off HSE06's."}, "notes": ["A carrier's mass is the harmonic mean over directions.", "The distance to the next band is the least at one k-point, among the states within 0.1 eV of the edge.", "Coordinates of k are in the reciprocal axes of the conventional cell.", "The remaining notes are on the crystal's structure and ground state.", "The gap of a halide in r²SCAN+rVV10 is typically 25 to 35% too narrow, by our tests."], "values": {"electron_mass_mₑ": 0.45, "electron_masses_by_direction_mₑ": {"in the ab plane": 0.43, "along c": 0.5}, "electron_density_of_states_mass_mₑ": 0.45, "effective_density_of_conduction_states_at_300_K_per_cm3": 7.5e+18, "conduction_bottom_at": "Γ", "distance_to_the_next_conduction_band_eV": 0.21, "hole_mass_mₑ": 8.5, "hole_masses_by_direction_mₑ": {"in the ab plane": 11, "along c": 6.0}, "hole_density_of_states_mass_mₑ": 9.3, "effective_density_of_valence_states_at_300_K_per_cm3": 7.1e+20, "valence_top_at": "zone-boundary point k = (0.5, 0.5, 0)", "distance_to_the_next_valence_band_eV": 0.0}, "structure": {"cell": {"a": 5.329, "c": 17.151}, "sites": [["Cs", "4e", 0, 0, 0.3568], ["Ca", "2a", 0, 0, 0], ["Cl", "4c", 0, 0.5, 0], ["Cl", "4e", 0, 0, 0.1584]], "relaxed_in": "r²SCAN+rVV10", "starting_structure": "a calculated one from the Materials Project"}, "ground_state": {"method": "r²SCAN+rVV10", "program": "dft", "energy_above_hull_meV_per_atom": 7, "magnetic_order": "none"}, "run_times": {"this_property": ["r²SCAN+rVV10 single point with band energies, 2 runs (7 atoms, 36 k-points): 3 s (bands at 16 k-points) and 10 s (bands at 30 k-points) on 4 vCPUs.", "r²SCAN+rVV10 single point with band energies, 4 runs (7 atoms, 36 k-points): from 4 s (bands at 122 k-points) to 10 s (bands at 320 k-points) on 16 vCPUs, summing to 30 s.", "BoltzTraP2, band interpolation and Boltzmann transport (7 atoms, 8 bands, 298 irreducible k-points): 9 s on 4 vCPUs (AMD EPYC).", "Together these used 9.5 vCPU-minutes."]}}